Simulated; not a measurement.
{"formula": "Sc5Sb4Te", "space_group": "Immm", "property": "Mössbauer parameters", "of": {"nucleus": "121Sb"}, "method": {"name": "r²SCAN+rVV10", "program": "dft", "known_error": "In our tests its isomer shifts missed 16 measured ones by 0.5 mm/s on average, and its quadrupole couplings missed 83 measured ones of various elements, three of them Sb's, by 10% in the median."}, "notes": ["The parameters are for atoms at rest. Velocities are for the γ ray of 37.13 keV. The coupling is eQVzz, for the ground level's tabulated quadrupole moment Q of −543 mb (Stone, IAEA, INDC(NDS)-0833, 2021). A site's number counts its element's sites in the structure's order.", "The isomer shift is against InSb, from the density at the nucleus by a straight line that is fitted to the measured shifts of 16 sites. In our tests that line put InSb itself at +0.47 mm/s, and not at zero. How well it ranks similar crystals hasn't been tested.", "Spin–orbit coupling is left out, which can move the gradients at and beside Sb and Te. In our tests it moved some heavy elements' by next to nothing, and Bi's in Bi₂Se₃ by over half."], "caution": "Some of these results are doubtful; see the notes after them.", "values": {"sites": {"Sb1": {"isomer_shift_mm_per_s": 1.44, "quadrupole_coupling_mm_per_s": 0.18, "Vzz_1e21_V_per_m2": -0.42, "asymmetry": 0.01, "Vzz_axis": "along a"}, "Sb2": {"isomer_shift_mm_per_s": 1.41, "quadrupole_coupling_mm_per_s": -0.52, "Vzz_1e21_V_per_m2": 1.18, "asymmetry": 0.28, "Vzz_axis": "along b (towards a neighbouring Sc)"}}, "mean_isomer_shift_mm_per_s": 1.43}, "structure": {"cell": {"a": 4.145, "b": 5.854, "c": 20.718}, "sites": [["Sc", "2a", 0, 0, 0], ["Sc", "4i", 0, 0, 0.1993], ["Sc", "4i", 0, 0, 0.3956], ["Sb", "4j", 0.5, 0, 0.0993], ["Sb", "4j", 0.5, 0, 0.2991], ["Te", "2d", 0.5, 0, 0.5]], "relaxed_in": "r²SCAN+rVV10", "starting_structure": "a calculated one from the Alexandria database"}, "ground_state": {"method": "r²SCAN+rVV10", "program": "dft", "energy_above_hull_meV_per_atom": 5, "magnetic_order": "none"}, "notes_on_the_results": {"notes": ["At Sb1, a coarser mesh of k-points changes the quadrupole coupling by 0.04 mm/s.", "By Löwdin's projections, Sb1's valence shell holds 1.60 s and 4.12 p electrons, of which the p orbital along the axis of Vzz holds 1.37 electrons, and the two across it 1.37 each on average; Sb2's valence shell holds 1.60 s and 4.09 p electrons, of which the p orbital along the axis of Vzz holds 1.36 electrons, and the two across it 1.37 each on average. These counts move charge from anions to cations, so they compare only between sites with like neighbours, and to about 0.03 electron. In our tests an imbalance of under 0.2 electron followed the gradient poorly. In a few test crystals an s electron was worth about −19 mm/s of shift, and a p electron +1."]}, "run_times": {"this_property": ["r²SCAN+rVV10 single point with electric field gradients, 2 runs (10 atoms): 18 s (675 k-points) and 25 s (1,620 k-points) on 16 vCPUs (AMD EPYC).", "r²SCAN+rVV10 single point (10 atoms, 392 k-points): 15 s on 16 vCPUs (AMD EPYC).", "Together these used 15 vCPU-minutes."]}}